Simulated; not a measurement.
{"formula": "Tl4Ni7(PO4)6", "space_group": "Cm", "property": "electric field gradients and quadrupole couplings", "method": {"name": "r²SCAN+U (U = 2.4 eV on Ni)", "program": "our DFT code", "known_error": "In our tests on 74 crystals, none a known magnet or with a U, 83 quadrupole couplings lay typically 10% from the measured ones, but small ones can be far off, and in four salts with nearly degenerate d orbitals Fe's Mössbauer splittings were mostly 1.6 to 3 times too large."}, "notes": ["The gradients are for atoms at rest. Vzz is the tensor's principal value of largest size. A coupling is the size of eQVzz/h, for the isotope's tabulated quadrupole moment Q (Stone, IAEA, INDC(NDS)-0833, 2021). A site's number counts its element's sites in the structure's order.", "Spin–orbit coupling is left out, which can move the gradients at and beside Tl. In our tests it moved some heavy elements' by next to nothing, and Bi's in Bi₂Se₃ by over half.", "The gradient at Ni1, Ni2, Ni3 and Ni4 is less sure than the known error says. In our repeats of gradients over 0.3 × 10²¹ V/m² that passed our other checks, our DFT code's and VASP's sizes differed by over a quarter at 17 of 48 sites of Ni and 12 of 44 of Ir, against 4% of all others.", "We haven't compared a gradient at Tl1, Tl2 and Tl3 with measurement, so the known error doesn't cover it.", "The remaining notes are on the crystal's structure and ground state.", "In our tests on oxides of divalent Mn or Ni, the gap in r²SCAN with a U was mostly too narrow, by up to 1.8 eV.", "With spin–orbit coupling a gap in r²SCAN+U is usually too narrow, so it needn't be nearer the real one than the gap without.", "r²SCAN+U can choose the wrong magnetic order, or give one to a crystal that really has none."], "caution": "Some of these results are doubtful; see the notes after them.", "values": {"sites": {"Tl1": {"Vzz_1e21_V_per_m2": -15.3, "asymmetry": 0.39}, "Tl2": {"Vzz_1e21_V_per_m2": 13.3, "asymmetry": 0.43}, "Tl3": {"Vzz_1e21_V_per_m2": -6.16, "asymmetry": 0.7}, "Ni1": {"Vzz_1e21_V_per_m2": -3.2, "asymmetry": 0.15, "isotope": "61Ni", "quadrupole_coupling_size_MHz": 12.5, "highest_NQR_line_MHz": 6.3}, "Ni2": {"Vzz_1e21_V_per_m2": 2.35, "asymmetry": 0.61, "isotope": "61Ni", "quadrupole_coupling_size_MHz": 9.19, "highest_NQR_line_MHz": 4.87}, "Ni3": {"Vzz_1e21_V_per_m2": 1.21, "asymmetry": 0.85, "isotope": "61Ni", "quadrupole_coupling_size_MHz": 4.73, "highest_NQR_line_MHz": 2.63}, "Ni4": {"Vzz_1e21_V_per_m2": 2.46, "asymmetry": 0.06, "isotope": "61Ni", "quadrupole_coupling_size_MHz": 9.63, "highest_NQR_line_MHz": 4.82}, "P1": {"Vzz_1e21_V_per_m2": -2.53, "asymmetry": 0.77}, "P2": {"Vzz_1e21_V_per_m2": -2.42, "asymmetry": 0.38}, "P3": {"Vzz_1e21_V_per_m2": 2.44, "asymmetry": 0.82}, "P4": {"Vzz_1e21_V_per_m2": -2.02, "asymmetry": 0.65}, "O1": {"Vzz_1e21_V_per_m2": 8.72, "asymmetry": 0.67, "Vzz_axis": "towards a neighbouring P", "isotope": "17O", "quadrupole_coupling_size_MHz": 5.4, "highest_NQR_line_MHz": 1.51}, "O2": {"Vzz_1e21_V_per_m2": 8.65, "asymmetry": 0.67, "Vzz_axis": "towards a neighbouring P", "isotope": "17O", "quadrupole_coupling_size_MHz": 5.36, "highest_NQR_line_MHz": 1.5}, "O3": {"Vzz_1e21_V_per_m2": 6.92, "asymmetry": 0.51, "Vzz_axis": "towards a neighbouring P", "isotope": "17O", "quadrupole_coupling_size_MHz": 4.28, "highest_NQR_line_MHz": 1.23}, "O4": {"Vzz_1e21_V_per_m2": 6.87, "asymmetry": 0.32, "Vzz_axis": "towards a neighbouring P", "isotope": "17O", "quadrupole_coupling_size_MHz": 4.25, "highest_NQR_line_MHz": 1.25}, "O5": {"Vzz_1e21_V_per_m2": 8.09, "asymmetry": 0.67, "Vzz_axis": "towards a neighbouring P", "isotope": "17O", "quadrupole_coupling_size_MHz": 5.01, "highest_NQR_line_MHz": 1.4}, "O6": {"Vzz_1e21_V_per_m2": 9.81, "asymmetry": 0.58, "Vzz_axis": "towards a neighbouring P", "isotope": "17O", "quadrupole_coupling_size_MHz": 6.07, "highest_NQR_line_MHz": 1.72}, "O7": {"Vzz_1e21_V_per_m2": 10.1, "asymmetry": 0.44, "Vzz_axis": "towards a neighbouring P", "isotope": "17O", "quadrupole_coupling_size_MHz": 6.27, "highest_NQR_line_MHz": 1.82}, "O8": {"Vzz_1e21_V_per_m2": 8.26, "asymmetry": 0.61, "Vzz_axis": "towards a neighbouring P", "isotope": "17O", "quadrupole_coupling_size_MHz": 5.11, "highest_NQR_line_MHz": 1.44}, "O9": {"Vzz_1e21_V_per_m2": 8.85, "asymmetry": 0.78, "Vzz_axis": "towards a neighbouring P", "isotope": "17O", "quadrupole_coupling_size_MHz": 5.48, "highest_NQR_line_MHz": 1.5}, "O10": {"Vzz_1e21_V_per_m2": 8.45, "asymmetry": 0.55, "Vzz_axis": "towards a neighbouring P", "isotope": "17O", "quadrupole_coupling_size_MHz": 5.23, "highest_NQR_line_MHz": 1.49}, "O11": {"Vzz_1e21_V_per_m2": 8.72, "asymmetry": 0.8, "Vzz_axis": "towards a neighbouring P", "isotope": "17O", "quadrupole_coupling_size_MHz": 5.4, "highest_NQR_line_MHz": 1.48}, "O12": {"Vzz_1e21_V_per_m2": 10.2, "asymmetry": 0.32, "Vzz_axis": "towards a neighbouring P", "isotope": "17O", "quadrupole_coupling_size_MHz": 6.31, "highest_NQR_line_MHz": 1.86}, "O13": {"Vzz_1e21_V_per_m2": 9.55, "asymmetry": 0.47, "Vzz_axis": "towards a neighbouring P", "isotope": "17O", "quadrupole_coupling_size_MHz": 5.91, "highest_NQR_line_MHz": 1.7}, "O14": {"Vzz_1e21_V_per_m2": 7.58, "asymmetry": 0.76, "Vzz_axis": "towards a neighbouring P", "isotope": "17O", "quadrupole_coupling_size_MHz": 4.69, "highest_NQR_line_MHz": 1.29}}}, "structure": {"cell": {"a": 10.744, "b": 14.313, "c": 6.699, "beta": 103.48}, "sites": [["Tl", "2a", 0, 0, 0], ["Tl", "2a", 0.3855, 0, 0.0252], ["Tl", "4b", 0.1794, 0.3856, 0.9708], ["Ni", "2a", 0.3015, 0, 0.5042], ["Ni", "4b", 0.1275, 0.1897, 0.6783], ["Ni", "4b", 0.298, 0.3797, 0.4945], ["Ni", "4b", 0.4666, 0.1965, 0.3186], ["P", "2a", 0.6009, 0, 0.4962], ["P", "2a", 0.9956, 0, 0.4927], ["P", "4b", 0.209, 0.1924, 0.23], ["P", "4b", 0.3841, 0.2004, 0.7706], ["O", "2a", 0.1105, 0, 0.4008], ["O", "2a", 0.4946, 0, 0.6082], ["O", "2a", 0.7382, 0, 0.6413], ["O", "2a", 0.8646, 0, 0.3329], ["O", "4b", 0.1015, 0.4094, 0.3664], ["O", "4b", 0.1068, 0.2032, 0.357], ["O", "4b", 0.1494, 0.1831, 0.0022], ["O", "4b", 0.2875, 0.2841, 0.7182], ["O", "4b", 0.295, 0.1141, 0.7026], ["O", "4b", 0.3024, 0.2797, 0.2778], ["O", "4b", 0.3039, 0.1102, 0.3018], ["O", "4b", 0.4469, 0.1924, 0.9975], ["O", "4b", 0.4868, 0.21, 0.6428], ["O", "4b", 0.4905, 0.4109, 0.6248]], "relaxed_in": "r²SCAN+U (U = 2.4 eV on Ni)", "starting_structure": "a measured one from the Crystallography Open Database"}, "ground_state": {"method": "r²SCAN+U", "program": "our DFT code", "energy_above_hull_meV_per_atom": 5, "magnetic_order": "antiferromagnetic"}, "notes_on_the_results": {"notes": ["By Löwdin's projections, O12's p orbital along the axis of Vzz holds 1.57 electrons, and the two across it 1.78 each on average; O6's p orbital along the axis of Vzz holds 1.57 electrons, and the two across it 1.80 each on average; O7's p orbital along the axis of Vzz holds 1.57 electrons, and the two across it 1.78 each on average. These counts move charge from anions to cations, so they compare only between sites with like neighbours, and to about 0.03 electron. In our tests such counts followed large changes of a gradient, but not always those of about 10%.", "The gradients are those of the magnetic state, whose order, uneven filling of the orbitals or slight distortion can give a site a gradient or an asymmetry that the structure's symmetry forbids. Where it makes a site's atoms differ, the largest is given. Vzz runs from +1.12 to +1.21 at Ni3. An NQR line leaves out the hyperfine field of that order, which would split it.", "Where the asymmetry is near 1, Vzz's sign and axis say little.", "The remaining notes are on the crystal's structure and ground state.", "The ground state's band edges weren't searched for again with spin–orbit coupling, so its gap with that may be too wide."]}, "run_times": {"this_property": ["Our DFT code, r²SCAN+U single point with electric field gradients (82 atoms, 48 k-points, spin-polarised): 19 min on 16 vCPUs (AMD EPYC).", "Our DFT code, r²SCAN+U single point (82 atoms, 48 k-points, spin-polarised): 5.2 min on 32 vCPUs (AMD EPYC).", "Together these used 7.8 vCPU-hours."]}}